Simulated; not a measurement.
{"formula": "Ni4Rh2Pt3", "space_group": "C2/m", "property": "plasma frequency and Fermi velocity", "method": {"name": "r²SCAN", "program": "The DFT code and BoltzTraP2 26.3.1", "known_error": "In our tests on 28 metals, its plasma frequencies missed the measured ones by 13% in the median and were mostly too high, most of all in the magnets Fe and FeSn, at 1.7 and 2.6 times the measured."}, "notes": ["BoltzTraP2 interpolated the bands from 3630 irreducible k-points. The sums over the Fermi surface are at 300 K, without spin–orbit coupling. The plasma frequency is Drude's, unscreened. All electrons are taken to have one mean free path λ, which isn't calculated. Correlations that make electrons heavier are left out.", "These are the figures of the magnetic order that is given, and can change much with that order.", "The remaining notes are on the crystal's structure and ground state.", "The magnetic orders were compared without spin–orbit coupling, which is strong on Rh, and can change which is lowest.", "r²SCAN can give a metal moments that are too large, or that the real one lacks, and can choose the wrong order."], "values": {"plasma_frequency_eV": 5.31, "rms_fermi_velocity_1e5_m_per_s": 3.85, "resistivity_times_mean_free_path_1e-16_ohm_m2": 8.05, "lowest_plasma_frequency_eV": 4.59, "highest_plasma_frequency_eV": 5.69, "resistivity_times_mean_free_path_along_best_axis_1e-16_ohm_m2": 7.22, "resistivity_times_mean_free_path_along_worst_axis_1e-16_ohm_m2": 10.1, "spin_polarisation_of_current_percent": 24}, "structure": {"cell": {"a": 11.281, "b": 3.725, "c": 5.909, "beta": 108.09}, "sites": [["Ni", "4i", 0.2219, 0, 0.3332], ["Ni", "4i", 0.4418, 0, 0.6682], ["Rh", "4i", 0.3318, 0, 0.9966], ["Pt", "2a", 0, 0, 0], ["Pt", "4i", 0.1145, 0, 0.6545]], "relaxed_in": "r²SCAN", "starting_structure": "a calculated one from the Alexandria database"}, "ground_state": {"method": "r²SCAN", "program": "dft", "energy_above_hull_meV_per_atom": 35, "magnetic_order": "ferromagnetic"}, "notes_on_the_results": {"notes": ["The plasma frequency is 5.69 eV along [10−1], 5.59 along b and 4.59 at 23° from the normal to the ab plane, with a root mean square of 5.31.", "The resistivity times λ is 7.22 × 10⁻¹⁶ Ω m² along b, 7.39 at 17° from a and 10.1 at 17° from the normal to the ab plane, with a harmonic mean of 8.05.", "The mean plasma frequency is 4.18 eV for the majority spin and 3.29 eV for the minority spin, which add in squares. In these sums the two spins have 0.18 and 0.77 states per eV and atom, with root-mean-square velocities of 6.89 and 2.65 × 10⁵ m/s. With one relaxation time, the current's spin polarisation is 24%, in favour of the majority spin."]}, "run_times": {"this_property": ["r²SCAN single point with band energies, 19 runs (9 atoms, 784 k-points, spin-polarised): from 38 s (bands at 234 k-points) to 76 s (bands at 334 k-points) on 16 vCPUs (Intel Xeon), summing to 17 min.", "BoltzTraP2, band interpolation and Boltzmann transport, 3 runs (9 atoms): from 17 s (19 bands, 180 irreducible k-points) to 27 s (19 bands, 1,334 irreducible k-points) on 4 vCPUs (AMD EPYC), summing to 63 s.", "BoltzTraP2, band interpolation and Boltzmann transport (9 atoms, 19 bands, 3,630 irreducible k-points): 49 s on 32 vCPUs (AMD EPYC).", "Together these used 4.9 vCPU-hours."]}}